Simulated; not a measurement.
{"formula": "CdF2", "space_group": "Fm-3m", "property": "sound speeds, the Debye temperature, and rough estimates of the thermal conductivity", "method": {"name": "Christoffel's equation for sound, starting from the crystal as relaxed in OFR2", "program": "VASP 6.6.1", "run_in": "OFR2", "by_quantity": ["Debye temperature, longitudinal speed of sound, transverse speed of sound: OFR2, from the elastic constants"], "in_general": "The elastic constants, from strained cells in the ground state's own method, give the speeds and the Debye temperature. Cahill's model gives the conductivity of a glass, and Slack's formula a rough one for the crystal, with no scattering calculated and the anharmonicity guessed from Poisson's ratio. In our test on 51 measured crystals, with r²SCAN's elastic constants, Slack's was typically off by a factor of 2.6, either way. The ground state's own program gives the stresses. Our own scripts fit the elastic constants to them, and apply the published formulas."}, "values": {"longitudinal_sound_speed_of_a_polycrystal_in_km/s": 4.91, "shear_sound_speed_of_a_polycrystal_in_km/s": 2.25, "Debye_mean_of_the_sound_speeds_in_km/s": 2.5, "highest_sound_speed_in_any_direction_in_km/s": 5.37, "lowest_sound_speed_in_any_direction_in_km/s": 1.87, "acoustic_impedance_of_a_polycrystal_in_MRayl": 31.7, "Debye_temperature_from_the_elastic_constants_in_K": 317, "least_lattice_thermal_conductivity_at_300_K_by_Cahill's_model_in_W/(m_K)": 0.86, "lattice_thermal_conductivity_at_300_K_by_Slack's_formula_in_W/(m_K)": 3.4}, "structure": {"cell": {"a": 5.368}, "sites": [["Cd", "4a", 0, 0, 0], ["F", "8c", 0.25, 0.25, 0.25]], "relaxed_in": "OFR2", "starting_structure": "a measured one from the Crystallography Open Database"}, "notes_on_the_results": {"notes": ["Sound, from the elastic constants by VASP's OFR2: in a polycrystal 4.91 km/s lengthwise and 2.25 in shear, from a bulk modulus of 112 GPa, a shear modulus of 32.8 GPa and a density of 6.46 g/cm³. Its acoustic impedance is 31.7 MRayl.", "The three waves' speeds in km/s are 5.37, 1.87 and 1.87 along a. Over all directions they range from 1.87 to 5.37.", "Debye temperature: 317 K, from a mean speed of 2.50 km/s, which is over the single crystal's directions and weights the slowest waves most.", "Cahill's model gives 0.86 W/(m K) at 300 K for the conductivity that its lattice would have as a glass, which is roughly the least that it could have.", "Slack's formula gives 3.4 W/(m K) at 300 K, for 3 atoms in the primitive cell and a Grüneisen parameter of 2.28, which is only guessed from Poisson's ratio, 0.37. No scattering of phonons was calculated."]}, "run_times": {"this_calculation": ["The learned potential PET-OMat, finite-difference Hessian to precondition DFT's relaxation, 2 runs (3 atoms): 8 s each on 4 vCPUs (Intel Xeon).", "VASP, OFR2 relaxation in a fixed cell for the elastic constants, 2 runs (3 atoms, 8×8×8 k-mesh, 3 steps): 84 to 89 s each on 4 vCPUs (AMD EPYC).", "Together these used 13 vCPU-minutes."]}}